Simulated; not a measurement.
{"formula": "C12H44N4O16P4", "space_group": "P-1", "property": "spin–orbit splittings at the band edges", "method": {"name": "r²SCAN with spin–orbit coupling", "program": "dft", "known_error": "In our tests on 11 semiconductors with no atom heavier than tellurium, r²SCAN's split-off energies were typically 5% under the measured ones (in Carrier and Wei, arXiv:cond-mat/0403409), while its gaps are usually too narrow, and its spin splittings have had only one test against measurement (Sakano et al., arXiv:1205.3005)."}, "notes": ["The bands, and so the gap, were made self-consistent with spin–orbit coupling, with no atom moved.", "The crystal has an inversion, which with time reversal keeps every level twofold, so no band's spins are split.", "Coordinates of k are in the reciprocal axes of the conventional cell.", "The remaining notes are on the crystal's structure and ground state.", "In a crystal of molecules, the gap in r²SCAN+rVV10 was typically 35 to 45% narrower than by G₀W₀ in our tests."], "structure": {"cell": {"a": 8.272, "b": 8.843, "c": 10.842, "alpha": 66.09, "beta": 75.1, "gamma": 62.8}, "sites": [["C", "2i", 0.0256, 0.4475, 0.4525], ["C", "2i", 0.0865, 0.1581, 0.6455], ["C", "2i", 0.209, 0.1593, 0.4157], ["C", "2i", 0.2976, 0.9125, 0.944], ["C", "2i", 0.3729, 0.2554, 0.0528], ["C", "2i", 0.4208, 0.5843, 0.0097], ["H", "2i", 0.0704, 0.2185, 0.7201], ["H", "2i", 0.0431, 0.837, 0.3652], ["H", "2i", 0.0607, 0.7529, 0.8239], ["H", "2i", 0.0279, 0.3141, 0.9516], ["H", "2i", 0.0939, 0.5569, 0.569], ["H", "2i", 0.0894, 0.4504, 0.8254], ["H", "2i", 0.0932, 0.505, 0.3565], ["H", "2i", 0.0929, 0.1345, 0.4125], ["H", "2i", 0.1163, 0.0708, 0.1793], ["H", "2i", 0.1867, 0.0194, 0.6745], ["H", "2i", 0.1731, 0.9128, 0.9273], ["H", "2i", 0.2718, 0.2629, 0.5308], ["H", "2i", 0.293, 0.9052, 0.0474], ["H", "2i", 0.2547, 0.363, 0.0813], ["H", "2i", 0.32, 0.0312, 0.8717], ["H", "2i", 0.2452, 0.2413, 0.3163], ["H", "2i", 0.2951, 0.6032, 0.9797], ["H", "2i", 0.3249, 0.033, 0.4518], ["H", "2i", 0.3669, 0.1254, 0.1144], ["H", "2i", 0.3775, 0.2784, 0.9455], ["H", "2i", 0.3974, 0.58, 0.1147], ["H", "2i", 0.4619, 0.7571, 0.8225], ["P", "2i", 0.3781, 0.632, 0.6568], ["P", "2i", 0.4308, 0.7345, 0.3609], ["O", "2i", -0.0011, 0.3981, 0.8601], ["O", "2i", 0.0189, 0.1677, 0.1234], ["O", "2i", 0.2247, 0.5963, 0.7531], ["O", "2i", 0.3121, 0.7157, 0.5071], ["O", "2i", 0.3093, 0.8907, 0.2597], ["O", "2i", 0.3876, 0.2784, 0.629], ["O", "2i", 0.4529, 0.7471, 0.6732], ["O", "2i", 0.4499, 0.5548, 0.3412], ["N", "2i", 0.1567, 0.2582, 0.512], ["N", "2i", 0.4553, 0.7493, 0.9231]], "relaxed_in": "r²SCAN+rVV10", "starting_structure": "a measured one from the Crystallography Open Database"}, "values": {"r²SCAN_gap_without_the_coupling_eV": 6.54, "r²SCAN_gap_with_the_coupling_eV": 6.54, "valence_top_at": "zone-boundary point k = (0.5, 0, 0.5)", "conduction_bottom_at": "Γ", "valence_spin_splitting_meV": 0, "valence_spin_splitting_coefficient_α_eV_Å": 0, "conduction_spin_splitting_meV": 0, "conduction_spin_splitting_coefficient_α_eV_Å": 0}, "ground_state": {"method": "r²SCAN+rVV10", "program": "dft", "energy_above_hull_meV_per_atom": 100, "magnetic_order": "none"}, "notes_on_the_results": {"notes": ["Without the coupling, neither edge is a threefold level that lies clear of the other bands, so no split-off energy is given.", "The remaining notes are on the crystal's structure and ground state.", "Its volume ends 7% smaller than in the measured structure from which it began. The calculation leaves out thermal and zero-point expansion."]}, "run_times": {"this_property": ["r²SCAN single point, 2 runs (80 atoms): 15 s (18 k-points) and 47 s (80 k-points) on 16 vCPUs (Intel Xeon).", "r²SCAN single point with band energies, 2 runs (80 atoms, 18 k-points): 37 s (bands at 29 k-points) and 78 s (bands at 96 k-points) on 16 vCPUs (Intel Xeon).", "r²SCAN+SOC single point with band energies (80 atoms, 18 k-points, with a search for the band edges over many further k-points): 48 s on 16 vCPUs (Intel Xeon).", "Together these used 60 vCPU-minutes."]}}